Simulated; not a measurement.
{"fragment": "SiCl2N(CH3)2", "formula": "SiC2H6NCl2", "face": "CoSi(100)", "about": "Part of a network of reactions for the thermal atomic layer deposition of CoSi on itself. The slab was cut from the crystal at rev-vdW-DF2's lattice (a = 4.419 Å), and is 7.5 Å thick, with its lowest 50% of atoms held and Co and Si outermost. In rev-vdW-DF2 it had the lowest surface energy, by only 1 to 3%, of 29 endings of 6 low-index faces that aren't polar, each in its smallest cell, at chemical potentials midway between those of the film's equilibria with its two neighbouring solids. In rev-vdW-DF2's tests of this slab with Cl, CO and an adatom, a finer k-mesh than the energies' moved an energy of adsorption by up to 0.008 eV (0.5%), a wider cell (where the site was the same) by 0.005 eV (0.3%), and more held layers by 0.01 eV (0.7%), where the percentages are of those energies' mean size. The clean slab has no moment in rev-vdW-DF2, but r²SCAN+rVV10 has a magnetic state that is 20 meV an atom lower, which isn't used.", "method": "Plane-wave PAW DFT. rev-vdW-DF2 made the structures and vibrations, from starts that learned potentials proposed, and r²SCAN+rVV10, optB88-vdW and RPBE are single points on those structures. optB88-vdW is close kin to rev-vdW-DF2, so their agreement shows little, and RPBE has no dispersion, so it binds large fragments too weakly. A star marks what is adsorbed. Each fragment is alone in its cell on a clean face, where a film that grows is crowded and rough. Energies are electronic, with no zero-point energy unless they say so. The slab is Co48Si48, with its lowest 48 atoms held, in a cell of 1.17 nm² by 25 Å, with a dipole correction. Its k-mesh is 2×2 shifted for structures and 3×3 for energies, which are extrapolated from a Gaussian smearing of 0.2 eV. Each energy had a search for lower electronic states. rev-vdW-DF2's also tested for a magnet, and the other methods have spin only where it found one. Free molecules and solids were relaxed in rev-vdW-DF2 too, in cells and meshes of their own, and each method has one cutoff for them and the slab. Atoms count as bonded within 1.22 times the sum of their covalent radii plus 0.1 Å, and hollows of different stacking aren't told apart. Wavenumbers are with the slab held still, so by the reduced mass the stretch of a bond to one of its atoms is too low, by up to about half where that atom is much the lighter.", "search": "The learned potential PET-MAD relaxed 112 starts, which were made by docking it at random sites. It then tried 96 changes to the lowest. Another learned potential relaxed 144 more starts. DFT relaxed 5 of the proposed structures.", "known_errors": ["Against 9 binding energies of H, O and small molecules on Ru, Rh and Ir, derived from measurements, the mean absolute error was 0.33 eV (29% of the mean size) in rev-vdW-DF2, 0.49 (43%) in r²SCAN+rVV10, 0.33 (29%) in optB88-vdW and 0.29 (25%) in RPBE. In rev-vdW-DF2, all of them were too strong. RPBE's error is mostly that of NH₃ and two alkanes, which it binds too weakly or not at all. In rev-vdW-DF2, 7 differences between them of over 0.2 eV (0.61 on average) were 25% off, and 100% had the right sign. So rev-vdW-DF2 missed our pass mark (0.2 eV and 25%, with differences under 50% off and 85% right in sign). Trends between faces are barely tested. No measured case had a halogen, a precursor or a large ligand, or was on Mo or a compound.", "A random 75 early fragments were searched again, about three times as hard and from another seed. In rev-vdW-DF2 that found a state over 0.1 eV lower (3% of a mean formation energy) in 6 of them, by at most 0.8 eV. The larger ones among them had had about 50 to 65 starts on PET-MAD, where later ones have 112."], "first_starts_that_became_something_else_on_PET-MAD": {"SiClN(CH3)2* + Cl*": 6}, "formation_energy_eV": {"reaction": "2 CH4(g) + NH3(g) + SiH4(g) + 2 HCl(g) → SiCl2N(CH3)2* + 5.5 H2(g)", "rev-vdW-DF2": -2.33, "r²SCAN+rVV10": -2.33, "optB88-vdW": -2.42, "RPBE": -0.14, "range": "2.28 eV, 126% of their mean size (0.09 eV without RPBE)", "signs": "agree"}, "in_rev-vdW-DF2": {"bonded": "N to 1 Si; Si to 1 Co and 1 Si; Cl to 1 Co", "bonds_to_the_slab_Å": {"N5–Si(s)": [2.01], "Si10–Co(s)": [2.18], "Si10–Si(s)": [2.75], "Cl11–Co(s)": [2.45]}, "own_bonds_Å": {"C1–N5": 1.48, "N5–C6": 1.49, "N5–Si10": 1.89, "Si10–Cl11": 2.24, "Si10–Cl12": 2.1}, "bader_charge_e": -0.33, "bader_charges_e": {"C1": 0.29, "N5": -1.48, "C6": 0.27, "Si10": 1.83, "Cl11": -0.68, "Cl12": -0.74}, "work_function_eV": {"clean": 4.79, "with_it": 4.55}, "d_band_centre_of_the_bonded_atoms_when_clean_eV": -1.05, "largest_move_of_a_slab_atom_Å": 0.18, "wavenumbers_cm-1": "59 69 83 113 158 166 179 208 217 222 256 280 298 363 381 451 521 534 869 1001 1068 1096 1139 1203 1378 1405 1416 1420 1438 1439 2905 2932 2993 2999 3028 3051", "poses_and_their_eV_above_it_on_the_structures_mesh": [["N to 1 Si; Si to 1 Co and 1 Si; Cl to 1 Co", 0.0], ["N to 1 Si; Si to 1 Co and 1 Si", 0.03], ["N to 1 Co; Si to 2 Co and 1 Si; Cl to 1 Co", 0.47], ["N to 1 Co; Si to 2 Co and 3 Si; Cl to 1 Co", 0.53]], "structure_Å": "C1 0.00 0.00 2.72; H2 0.13 -0.25 3.78; H3 -0.64 0.89 2.62; H4 -0.48 -0.84 2.20; N5 1.32 0.30 2.10; C6 1.87 1.53 2.73; H7 1.94 1.40 3.81; H8 1.20 2.38 2.49; H9 2.86 1.75 2.32; Si10 2.66 -1.03 1.96; Cl11 1.38 -2.84 2.23; Cl12 3.54 -1.05 3.87; Si(s) 1.38 0.55 0.11; Co(s) 3.55 -0.60 0.02; Co(s) 0.50 -3.55 0.05"}, "run_times": ["a search for a fragment's poses with the learned potential PET-MAD (108 atoms): 1,294 s on 16 vCPUs (AMD EPYC).", "relaxations with a learned potential, and not DFT (108 atoms): 10 s on one shared H100.", "rev-vdW-DF2 relaxation of a slab, 6 runs (96 to 108 atoms): 26 to 379 s each on 16 vCPUs (AMD EPYC).", "rev-vdW-DF2 single point on a slab, with a search for lower electronic states, 4 runs (96 to 108 atoms): 18 to 733 s each on 16 vCPUs (AMD EPYC, Intel Xeon).", "r²SCAN+rVV10 single point on a slab, with a search for lower electronic states, 2 runs (96 to 108 atoms): 173 to 277 s each on 16 vCPUs (AMD EPYC).", "optB88-vdW single point on a slab, with a search for lower electronic states, 2 runs (96 to 108 atoms): 42 to 104 s each on 16 vCPUs (AMD EPYC).", "RPBE single point on a slab, with a search for lower electronic states, 2 runs (96 to 108 atoms): 36 to 82 s each on 16 vCPUs (AMD EPYC).", "rev-vdW-DF2 force constants of an adsorbate by finite differences in the DFT code, 2 runs (108 atoms): 1,048 to 1,063 s each on 16 vCPUs (AMD EPYC)."]}